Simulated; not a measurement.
{"formula": "Y2Al3Si", "space_group": "Pmm2", "property": "relaxed structure and formation energy", "method": {"name": "r²SCAN", "program": "dft", "known_error": "On alloys and other crystals with few anions or none in our tests, it missed measured formation enthalpies by 0.05 eV per atom and volumes by 1.5% on average. Its competing phases and elements may have used any of our builds. Put on one zero, their energies agreed within 0.13 meV per atom in nine of ten, but about one magnetic run in fifty ended in another state."}, "notes": ["A learned potential took the relaxation's first steps, and DFT finished it. No distortion of lower symmetry was looked for, except any that an order of spins or orbitals brings, so the crystal may be unstable against one.", "The hull is built from a list of measured and predicted phases of these elements, in the same method. Most of those were relaxed by a learned potential and then loosely by DFT, which in a few left the potential's cell as it was.", "In our tests the cohesive energies of 22 transition metals missed by 0.4 eV per atom on average, and a compound carries its elements' errors in proportion.", "The states at the Fermi level are averaged over about 0.1 eV.", "A label such as Y1 counts that element's sites, in the structure's order.", "The formation energy is relative to hcp Y (ferromagnetic in r²SCAN, unlike the real metal; the moments lower that metal by about 40 meV per Y atom), fcc Al and diamond Si.", "Our list of phases has no other structure of this formula, so none was compared."], "structure": {"cell": {"a": 4.002, "b": 4.265, "c": 7.401}, "sites": [["Y", "1a", 0, 0, 0], ["Y", "1b", 0, 0.5, 0.4838], ["Al", "1c", 0.5, 0, 0.3225], ["Al", "1c", 0.5, 0, 0.6599], ["Al", "1d", 0.5, 0.5, 0.8307], ["Si", "1d", 0.5, 0.5, 0.1588]], "relaxed_in": "r²SCAN", "before_relaxation": {"source": "a calculated one from the Alexandria database", "space_group": "Pmm2", "cell": {"a": 3.889, "b": 4.313, "c": 7.478}, "sites": [["Y", "1a", 0, 0, 0], ["Y", "1b", 0, 0.5, 0.4803], ["Al", "1c", 0.5, 0, 0.3211], ["Al", "1c", 0.5, 0, 0.6584], ["Al", "1d", 0.5, 0.5, 0.8298], ["Si", "1d", 0.5, 0.5, 0.1573]]}}, "values": {"formation_energy_eV_per_atom": -0.58, "energy_above_hull_meV_per_atom": 44, "cohesive_energy_eV_per_atom": 4.53, "band_gap_eV": 0.0, "states_at_fermi_level_per_eV_per_atom": 0.37, "unenhanced_sommerfeld_coefficient_mJ_per_K2_per_mol_of_atoms": 0.87, "density_g_per_cm3": 3.77, "volume_Å3_per_atom": 21.05, "magnetic_order": "none", "dimensions_of_bonding": 3, "is_polar": true, "nearest_neighbours_Å": {"Al–Si": 2.43, "Al–Al": 2.48, "Y–Al": 3.11, "Y–Si": 3.13}, "neighbours": {"Y1": "8 Al (2 at 3.11, 4 at 3.18 and 2 at 3.22 Å) and 4 Si at 3.15 Å", "Y2": "2 Si at 3.13 Å and 10 Al (4 at 3.16, 4 at 3.20 and 2 at 3.26 Å)", "Al1": "2 Si at 2.45 Å, 1 Al at 2.50 Å and 6 Y (2 at 3.11 and 4 at 3.16 Å)", "Al2": "3 Al (2 at 2.48 and 1 at 2.50 Å) and 6 Y (4 at 3.20 and 2 at 3.22 Å)", "Al3": "1 Si at 2.43 Å, 2 Al at 2.48 Å and 6 Y (4 at 3.18 and 2 at 3.26 Å)", "Si": "3 Al (1 at 2.43 and 2 at 2.45 Å) and 6 Y (2 at 3.13 and 4 at 3.15 Å)"}, "lowest_mixture_of_other_formulas": [{"formula": "YAl2", "space_group": "Fd-3m", "share_of_atoms": 0.5, "formation_energy_eV_per_atom": -0.581, "structure_is_from": "the Materials Project"}, {"formula": "YAlSi", "space_group": "Cmcm", "share_of_atoms": 0.5, "formation_energy_eV_per_atom": -0.667, "structure_is_from": "the Materials Project"}], "energy_above_that_mixture_meV_per_atom": 44}, "notes_on_the_results": {"notes": ["The relaxed crystal is itself among the listed phases, one from Alexandria.", "No lower state came from starting with parallel spins."]}, "run_times": {"relaxation_and_ground_state": ["The learned potential PET-MAD, first guess at the structure, which DFT may not use (6 atoms): 16 s on 4 vCPUs (AMD EPYC).", "r²SCAN single point, 5 runs (6 atoms): from 8 s (720 k-points) to 19 s (240 k-points, spin-polarised, light settings) on 4 vCPUs, summing to 63 s.", "r²SCAN relaxation (6 atoms, 320 k-points, 6 steps): 11 s on 4 vCPUs (AMD EPYC 9R45).", "r²SCAN single point with band energies (6 atoms, 336 k-points, bands at 296 k-points): 23 s on 4 vCPUs (AMD EPYC).", "Together these used 7.5 vCPU-minutes."]}}